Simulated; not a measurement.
{"what": "Modifying a surface, as before an etch: OH replaced by F, on hydroxylated monoclinic HfO₂(-111), with 2.3 terminal OH and 2.3 bridging OH per nm²", "coverage": "2 exchanges in the cell, which is 1.5 per nm², or 2/3 for each (1×1) cell of the unreconstructed face", "series": "The coverage changes, through 1, 2, 4 and 6 in the cell.", "method": "Plane-wave PAW DFT in our DFT code, with a smooth cutoff centred on 570 eV, a Γ-centred 2×2 mesh, a dipole correction, and Gaussian smearing of 0.02 eV, extrapolated to zero. Slabs and gases were relaxed in r²SCAN+rVV10. RPBE, rev-vdW-DF2 and HSE06 are single points on the r²SCAN+rVV10 structures and lattice, and of those only rev-vdW-DF2 has dispersion. The cell keeps the untreated lattice, so a modified layer can be strained. Energies have no zero-point, thermal or spin–orbit terms, and none is a barrier. Each slab's energy had a search for lower electronic states, spin-polarised ones included (a lighter one in HSE06). Each gas is the lowest of a few shapes, in each functional's own lowest spin, which needn't be the measured ground state.", "starting_surface": "Hf₃₆H₁₂O₇₈, over 131.0 Å². The slab was cut from the bulk crystal, with 3 trilayers, of which the lowest is held. Water was split on it, at places that were sought with the learned potential PET-MAD and ranked in r²SCAN+rVV10. Its back has the same ending, which is held too. A terminal OH can lean over to bridge two Hf at almost no change of energy, so an adsorbate can move it. On the like face of ZrO₂ every OH is bridging.", "search": "Basin hopping with short anneals, on the learned potentials PET-MAD-XS and PET-MAD-S (1.6), which have no spin, tried 5,101 structures, with the added atoms on the surface, in its bonds and beneath it. The lowest structures on like materials and with other added elements were also tried here, first on a learned potential. The surface's own atoms could move, but none was added or lost beyond the exchange, which fixes only the net composition. A structure didn't count if a molecule had come off (but for a hydride that hydrogen bonds hold), if two like added atoms had bonded, if one lay among the held atoms, or if it stood over 6 Å above the starting top. DFT calculated 16 of them and relaxed 16, with PET-MAD-S choosing the optimiser's steps. The lowest in this cell needn't be the real surface's form, nor one that it can reach.", "known_errors": "This surface's values haven't been checked against measurements. On elemental metals, r²SCAN+rVV10 overbound 14 measured adatoms by a mean 12% of their bonds (0.41 eV), and RPBE erred by 5%. Against nine measured enthalpies of reactions among main-group gases, the bare electronic energies were off by a mean 2% (0.16 eV) in r²SCAN+rVV10, 8% in RPBE, 5% in rev-vdW-DF2 and 2% in HSE06. Against four of tungsten's fluorides, which also lack spin–orbit coupling, r²SCAN+rVV10 overbound by a mean 7% (0.9 eV). Removal energies haven't been checked against measurements, and aren't etch rates. They can jump by several eV between coverages, with how well the hole heals. Of about 1,600 whose remaining atoms another calculation also reached, a fifth were over 10% lower with the rest in its lowest known form. RPBE's removal energies can be far below the others'. In one test each on Si, TiN and HfO₂, relaxing the slabs in RPBE at its own volume raised them by 1, 5 and 19% (up to 0.65 eV), which closed under a fifth of that difference. A second search, twice as hard and from another seed, ended over 0.05 eV a cell above or below the first in 3 of 78 plain overlayers, and in 33 of 76 rebuilt layers. Those 33 differed by a median 3% of the mean reaction energy (0.04 eV), and four by over 10%. On the same structures and one k-point, VASP differed from our DFT code by a mean 0.7% in both 173 reaction energies (0.01 eV) and 100 removal energies (0.03 eV).", "lowest_structure_in_r²SCAN+rVV10": "The added atoms lie on the surface, and break none of its back bonds.", "reaction_energies_eV (negative is downhill)": [{"reaction": "OH(surface) + HF(g) → F(surface) + H₂O(g)", "mean_from_the_starting_surface": {"r²SCAN+rVV10": -0.58, "RPBE": -0.6, "rev-vdW-DF2": -0.53, "HSE06": -0.58}, "methods_on_its_sign": "they agree", "mean_from_1_to_2_in_the_cell": {"r²SCAN+rVV10": -0.56, "RPBE": -0.55, "rev-vdW-DF2": -0.52, "HSE06": -0.54}}, {"reaction": "OH(surface) + 1/2 F₂(g) → F(surface) + 1/2 O₂(g) + 1/2 H₂(g)", "mean_from_the_starting_surface": {"r²SCAN+rVV10": -0.9, "RPBE": -0.94, "rev-vdW-DF2": -0.81, "HSE06": -0.87}, "methods_on_its_sign": "they agree"}], "the_modified_layer": {"about": "All in r²SCAN+rVV10, as means over each group. For the surface's own atoms, two numbers are the values before and after the modification. Bonds are judged by distance. A back bond joins two of the starting surface's atoms, other than H and terminal groups, and counts as broken once it's 25% longer or another atom has gone into it. ICOHP (more negative for a stronger covalent bond, and not a bond energy) and the bond order ICOBI come from our DFT code's own, still provisional projection, and compare only between bonds of the same elements. Bader's charges are left out where their basins are in doubt. Löwdin's depend on the projection, and show only trends.", "added_atoms": [{"atoms": "2 F, bonded to 1 Hf", "height_over_those_Å": 1.9, "Bader_charge_e": -0.76, "Löwdin_charge_e": -0.49, "F–Hf": {"length_Å": 1.971, "ICOHP_eV": -6.17, "ICOBI": 0.69}}], "lowest_and_highest_added_atom_over_the_starting_top_Å": [-0.61, -0.57], "mean_distance_to_the_nearest_like_added_atom_Å": {"F": 6.64}, "the_surface's_atoms": [{"atoms": "2 Hf, bonded to 1 F of the added atoms", "rise_Å": -0.01, "Bader_charge_e": [2.72, 2.75], "change_of_Löwdin_charge_e": 0.04, "back_bonds_an_atom": {"before": 6.0, "kept": 6.0}, "kept_back_bonds": {"to": "O", "length_Å": [2.174, 2.172], "ICOHP_eV": [-4.13, -4.14], "ICOBI": [0.488, 0.492]}}], "broken_back_bonds_in_the_cell": 0}, "levels_eV": {"about": "The edges are the highest filled and lowest empty levels on the mesh, from the vacuum over the top face. The whole slab's are often states of its untreated back. They are a thin slab's, which may be surface states, and aren't the bulk's ionisation energy or electron affinity.", "edges": {"r²SCAN+rVV10": {"before": {"whole_slab": [-7.01, -2.14]}, "after": {"whole_slab": [-7.12, -2.3]}}, "HSE06": {"before": {"whole_slab": [-7.74, -1.76]}, "after": {"whole_slab": [-7.83, -1.9]}}}, "rise_of_the_vacuum_level_over_the_held_atoms'_potential": {"r²SCAN+rVV10": 0.17, "RPBE": 0.15, "rev-vdW-DF2": 0.17, "HSE06": 0.16}}, "other_structures": {"others_that_r²SCAN+rVV10_relaxed_to_within_0.01_to_0.2_eV_a_cell": 5}, "structure": {"about": "Relaxed in r²SCAN+rVV10, in Cartesian Å, and without its 81 deepest atoms.", "cell": [[11.87, 0.0, 0.0], [-4.945, 11.033, 0.0], [0.0, 0.0, 31.0]], "added": ["F 7.38 1.49 12.72", "F 1.79 5.07 12.67"], "others": ["H 1.92 0.13 12.88", "H 6.38 5.54 12.72", "H 1.56 10.71 12.62", "H 0.95 3.37 12.54", "O -2.59 10.42 12.43", "O 1.05 10.03 12.15", "O 6.63 6.26 12.14", "O 0.43 2.66 12.10", "O -2.34 5.29 11.57", "O 3.24 1.76 11.57", "O 3.93 9.02 11.54", "O 4.10 5.28 11.37", "O 9.68 1.55 11.37", "Hf -0.72 10.83 11.19", "O -1.50 8.79 11.16", "O 6.41 8.79 11.14", "Hf 5.02 7.17 11.05", "Hf -1.26 3.45 11.04", "O 0.92 7.42 11.00", "O 6.51 3.78 11.00", "Hf 5.17 10.58 10.85", "O 5.56 1.39 10.82", "O 0.24 0.14 10.82", "Hf 7.57 1.92 10.81", "Hf 4.50 3.22 10.80", "Hf 2.01 5.62 10.79", "Hf -1.10 6.83 10.79", "Hf -3.52 9.38 10.75", "O 0.02 5.03 10.75", "Hf 2.10 9.05 10.52", "Hf 7.76 5.36 10.49", "Hf 1.50 1.72 10.45", "O -3.22 7.31 10.11", "O 3.07 11.02 10.11", "O 2.44 3.69 10.06", "O 8.80 3.52 9.92", "O 3.22 7.22 9.92", "O -2.33 10.95 9.83", "O 0.37 9.94 9.62", "O 6.04 6.37 9.57", "O -0.26 2.59 9.56"]}, "run_times": ["r²SCAN+rVV10 relaxation of the starting surface in our DFT code, with other functionals' single points (126 atoms): 916 s on 16 vCPUs (AMD EPYC).", "r²SCAN+rVV10 relaxations of a gas in our DFT code, with other functionals' single points, 5 runs (2 to 3 atoms): 29 to 1,851 s each on 8 vCPUs (AMD EPYC).", "r²SCAN+rVV10 relaxations with the treatment undone, in our DFT code (126 atoms): 489 s on 16 vCPUs (AMD EPYC).", "HSE06 single points in our DFT code, from r²SCAN+rVV10's states (126 atoms): 82 s on one H100.", "basin hopping on the learned potentials PET-MAD-XS and PET-MAD-S (1.6), 2 runs (124 atoms): 1,090 to 1,670 s each on 16 vCPUs (AMD EPYC, Intel Xeon).", "r²SCAN+rVV10 relaxations of a coverage's candidates in our DFT code, with other functionals' single points (124 atoms): 3,707 s on 16 vCPUs (AMD EPYC).", "relaxations with a learned potential, and not DFT, 2 runs (124 atoms): 2 to 3 s each on one shared H100.", "a look for atoms to remove, on the learned potential PET-MAD-S (1.6): 1 s on 16 vCPUs (AMD EPYC).", "HSE06 single points in our DFT code, from r²SCAN+rVV10's states (124 atoms): 71 s on one H200."]}